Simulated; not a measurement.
{"series": "Ions by the loss of NtBu from Ta(NtBu)X, in the gas", "what_changes": "the ligand X", "about": "These values are gathered from the members' own records, and the series may have further members that aren't given here. A pair of members is compared in the methods that have both. The methods disagree on it if two put it in opposite orders, each by more than any stated margin, and it's otherwise too close to tell if one is within that margin. Signs are counted likewise. A percentage is null where the mean size is within the margin. Agreement between methods doesn't show that they're right.", "quantities": [{"quantity": "the threshold at 0 K of dissociative attachment, with the electron on what is lost, in eV", "methods_and_checks": ["A threshold is the least energy that an electron has to bring for the parts at rest, with no barrier or resonance calculated, and a negative one means that the step gives out energy. Single points in PySCF, in a triple-zeta basis with diffuse functions (quadruple zeta for CCSD(T)), on ωB97X-D3(BJ) structures, with a shared spin–orbit shift and, unless the value is vertical, zero-point energy. A member may never have been made. Each ion has the lowest form that any start reached. Other isomers weren't searched for, and may lie lower. Thresholds of attachment aren't checked against measurements."], "members": [{"member": "e⁻ + Ta(NtBu)H → TaH + NtBu⁻ (X = H)", "note": "The methods disagree on the spin of Ta(NtBu)H: the triplet is lower in PBE0-D3(BJ), by up to 0.04 eV. The relaxed Ta(NtBu)H is taken as the singlet in every method. The methods disagree on the spin of TaH: the quintet is lower in PBE0-D3(BJ) and r²SCAN-D4, by up to 0.21 eV. The relaxed TaH is taken as the triplet in every method. Its own record has more doubts.", "ωB97M-V": 5.69, "PBE0-D3(BJ)": 6.03, "r²SCAN-D4": 5.9, "B2GP-PLYP-D3(BJ)": 6.23, "CCSD(T)": 5.96}, {"member": "e⁻ + Ta(NtBu)F → TaF + NtBu⁻ (X = F)", "note": "In ωB97M-V, Ta(NtBu)F is a mixture of spins (⟨S²⟩ is 0.31, against 0.00 for a pure singlet), and no energy is corrected for that. In the reference determinant of CCSD(T), TaF is a mixture of spins (⟨S²⟩ is 2.16, against 2.00 for a pure triplet), which makes CCSD(T) and B2GP-PLYP-D3(BJ) less sure.", "ωB97M-V": 5.47, "PBE0-D3(BJ)": 5.72, "r²SCAN-D4": 5.81, "B2GP-PLYP-D3(BJ)": 5.99, "CCSD(T)": 5.68}, {"member": "e⁻ + Ta(NtBu)Cl → TaCl + NtBu⁻ (X = Cl)", "note": "The methods disagree on the spin of TaCl: the quintet is lower in PBE0-D3(BJ) and r²SCAN-D4, by up to 0.22 eV. The relaxed TaCl is taken as the triplet in every method. The spin–orbit shift, which is only rough for a transition metal's ions, is 0.36 eV for this value. Its own record has more doubts.", "ωB97M-V": 5.48, "PBE0-D3(BJ)": 5.77, "r²SCAN-D4": 5.81, "B2GP-PLYP-D3(BJ)": 6.05, "CCSD(T)": 5.73}, {"member": "e⁻ + Ta(NtBu)Br → TaBr + NtBu⁻ (X = Br)", "note": "The methods disagree on the spin of TaBr: the quintet is lower in PBE0-D3(BJ) and r²SCAN-D4, by up to 0.28 eV. The relaxed TaBr is taken as the triplet in every method. The methods disagree on the spin of TaBr: the singlet is lower in r²SCAN-D4, by up to 0.02 eV. The relaxed TaBr is taken as the triplet in every method. Its own record has more doubts.", "ωB97M-V": 5.54, "PBE0-D3(BJ)": 5.83, "r²SCAN-D4": 5.87, "B2GP-PLYP-D3(BJ)": 6.13, "CCSD(T)": 5.8}, {"member": "e⁻ + Ta(NtBu)(NH2) → Ta(NH2) + NtBu⁻ (X = NH2, amido)", "note": "In the reference determinant of CCSD(T), Ta(NtBu)(NH2) is a mixture of spins (⟨S²⟩ is 0.45, against 0.00 for a pure singlet), which makes CCSD(T) and B2GP-PLYP-D3(BJ) less sure. In the reference determinant of B2GP-PLYP-D3(BJ), Ta(NH2) is a mixture of spins (⟨S²⟩ is 2.20, against 2.00 for a pure triplet), which makes B2GP-PLYP-D3(BJ) less sure.", "ωB97M-V": 5.45, "PBE0-D3(BJ)": 5.6, "r²SCAN-D4": 5.47, "B2GP-PLYP-D3(BJ)": 5.92, "CCSD(T)": 5.79}, {"member": "e⁻ + Ta(NtBu)(NMe2) → Ta(NMe2) + NtBu⁻ (X = NMe2, dimethylamido)", "note": "In the reference determinant of B2GP-PLYP-D3(BJ), Ta(NMe2) is a mixture of spins (⟨S²⟩ is 2.19, against 2.00 for a pure triplet), which makes B2GP-PLYP-D3(BJ) less sure.", "ωB97M-V": 5.49, "PBE0-D3(BJ)": 5.6, "r²SCAN-D4": 5.48, "B2GP-PLYP-D3(BJ)": 6.04}, {"member": "e⁻ + Ta(NtBu)(NEtMe) → Ta(NEtMe) + NtBu⁻ (X = NEtMe, ethylmethylamido)", "note": "In the reference determinant of B2GP-PLYP-D3(BJ), Ta(NEtMe) is a mixture of spins (⟨S²⟩ is 2.19, against 2.00 for a pure triplet), which makes B2GP-PLYP-D3(BJ) less sure.", "ωB97M-V": 5.52, "PBE0-D3(BJ)": 5.63, "r²SCAN-D4": 5.5, "B2GP-PLYP-D3(BJ)": 6.07}, {"member": "e⁻ + Ta(NtBu)(NEt2) → Ta(NEt2) + NtBu⁻ (X = NEt2, diethylamido)", "note": "In the reference determinant of B2GP-PLYP-D3(BJ), Ta(NEt2) is a mixture of spins (⟨S²⟩ is 2.19, against 2.00 for a pure triplet), which makes B2GP-PLYP-D3(BJ) less sure.", "ωB97M-V": 5.55, "PBE0-D3(BJ)": 5.65, "r²SCAN-D4": 5.52, "B2GP-PLYP-D3(BJ)": 6.09}, {"member": "e⁻ + Ta(NtBu)(OH) → Ta(OH) + NtBu⁻ (X = OH, hydroxo)", "note": "In ωB97M-V, Ta(NtBu)(OH) is a mixture of spins (⟨S²⟩ is 0.19, against 0.00 for a pure singlet), and no energy is corrected for that. In the reference determinant of CCSD(T), Ta(OH) is a mixture of spins (⟨S²⟩ is 2.20, against 2.00 for a pure triplet), which makes CCSD(T) and B2GP-PLYP-D3(BJ) less sure.", "ωB97M-V": 5.68, "PBE0-D3(BJ)": 5.88, "r²SCAN-D4": 5.94, "B2GP-PLYP-D3(BJ)": 6.18, "CCSD(T)": 5.92}], "agreement": {"margin": 0.05, "all methods": {"on_each_member's_sign": {"agree": 9, "disagree": 0}, "on_each_pair's_order": {"agree": 14, "disagree": 5, "too_close_to_tell": 17}}, "PBE0-D3(BJ) against ωB97M-V": {"on_each_member's_sign": {"agree": 9, "disagree": 0}, "on_each_pair's_order": {"agree": 16, "disagree": 2, "too_close_to_tell": 18}, "mean_difference": 0.204, "mean_absolute_difference_as_percent_of_the_mean_size": 3.7, "mean_absolute_difference_in_changes_between_members_as_percent_of_their_mean_size": 110.1}, "r²SCAN-D4 against ωB97M-V": {"on_each_member's_sign": {"agree": 9, "disagree": 0}, "on_each_pair's_order": {"agree": 16, "disagree": 2, "too_close_to_tell": 18}, "mean_difference": 0.159, "mean_absolute_difference_as_percent_of_the_mean_size": 3.1, "mean_absolute_difference_in_changes_between_members_as_percent_of_their_mean_size": 193.8}, "B2GP-PLYP-D3(BJ) against ωB97M-V": {"on_each_member's_sign": {"agree": 9, "disagree": 0}, "on_each_pair's_order": {"agree": 19, "disagree": 0, "too_close_to_tell": 17}, "mean_difference": 0.537, "mean_absolute_difference_as_percent_of_the_mean_size": 9.7, "mean_absolute_difference_in_changes_between_members_as_percent_of_their_mean_size": 42.7}, "CCSD(T) against ωB97M-V": {"on_each_member's_sign": {"agree": 6, "disagree": 0}, "on_each_pair's_order": {"agree": 10, "disagree": 0, "too_close_to_tell": 5}, "mean_difference": 0.262, "mean_absolute_difference_as_percent_of_the_mean_size": 4.7, "mean_absolute_difference_in_changes_between_members_as_percent_of_their_mean_size": 39.7}}}, {"quantity": "the threshold at 0 K of dissociative ionisation, in eV", "methods_and_checks": ["A threshold is the least energy that an electron has to bring for the parts at rest, with no barrier or resonance calculated, and a negative one means that the step gives out energy. Single points in PySCF, in a triple-zeta basis with diffuse functions (quadruple zeta for CCSD(T)), on ωB97X-D3(BJ) structures, with a shared spin–orbit shift and, unless the value is vertical, zero-point energy. A member may never have been made. Each ion has the lowest form that any start reached. Other isomers weren't searched for, and may lie lower. The check that follows covers only the members that are marked as within it. On 16 measured thresholds of dissociative ionisation (of halomethanes, three hydrides and three carbonyls), ωB97M-V is off by a mean of 0.25 eV (2.1%), which passes the limit of 3% that was set beforehand, as do its trends."], "members": [{"member": "e⁻ + Ta(NtBu)H → TaH⁺ + NtBu + 2 e⁻ (X = H)", "note": "The methods disagree on the spin of Ta(NtBu)H: the triplet is lower in PBE0-D3(BJ), by up to 0.04 eV. The relaxed Ta(NtBu)H is taken as the singlet in every method. CCSD(T) is unsure, since its triples move it by 0.67 eV for this value. Its own record has more doubts.", "ωB97M-V": 13.14, "PBE0-D3(BJ)": 13.17, "r²SCAN-D4": 13.24, "B2GP-PLYP-D3(BJ)": 13.54, "CCSD(T)": 13.44}, {"member": "e⁻ + Ta(NtBu)F → TaF⁺ + NtBu + 2 e⁻ (X = F)", "note": "CCSD(T) is unsure, since its triples move it by 0.60 eV for this value. In ωB97M-V, Ta(NtBu)F is a mixture of spins (⟨S²⟩ is 0.31, against 0.00 for a pure singlet), and no energy is corrected for that.", "ωB97M-V": 13.49, "PBE0-D3(BJ)": 13.37, "r²SCAN-D4": 13.42, "B2GP-PLYP-D3(BJ)": 13.81, "CCSD(T)": 13.72}, {"member": "e⁻ + Ta(NtBu)Cl → TaCl⁺ + NtBu + 2 e⁻ (X = Cl)", "note": "In ωB97M-V, Ta(NtBu)Cl is a mixture of spins (⟨S²⟩ is 0.54, against 0.00 for a pure singlet), and no energy is corrected for that.", "ωB97M-V": 13.37, "PBE0-D3(BJ)": 13.24, "r²SCAN-D4": 13.26, "B2GP-PLYP-D3(BJ)": 13.71, "CCSD(T)": 13.6}, {"member": "e⁻ + Ta(NtBu)Br → TaBr⁺ + NtBu + 2 e⁻ (X = Br)", "note": "The triplet of Ta(NtBu)Br lies too close to its singlet to be sure of its spin. In ωB97M-V, Ta(NtBu)Br is a mixture of spins (⟨S²⟩ is 0.59, against 0.00 for a pure singlet), and no energy is corrected for that.", "ωB97M-V": 13.34, "PBE0-D3(BJ)": 13.19, "r²SCAN-D4": 13.2, "B2GP-PLYP-D3(BJ)": 13.66, "CCSD(T)": 13.57}, {"member": "e⁻ + Ta(NtBu)(NH2) → Ta(NH2)⁺ + NtBu + 2 e⁻ (X = NH2, amido)", "note": "ωB97M-V is 0.38 eV from CCSD(T) for this value, so the main value is unsure. CCSD(T) is unsure, since its triples move it by 0.68 eV for this value. Its own record has more doubts.", "ωB97M-V": 12.73, "PBE0-D3(BJ)": 12.56, "r²SCAN-D4": 12.54, "B2GP-PLYP-D3(BJ)": 13.04, "CCSD(T)": 13.11}, {"member": "e⁻ + Ta(NtBu)(NMe2) → Ta(NMe2)⁺ + NtBu + 2 e⁻ (X = NMe2, dimethylamido)", "note": "The doublet of Ta(NMe2)⁺ lies too close to its quartet to be sure of its spin.", "ωB97M-V": 12.43, "PBE0-D3(BJ)": 12.15, "r²SCAN-D4": 12.13, "B2GP-PLYP-D3(BJ)": 12.79}, {"member": "e⁻ + Ta(NtBu)(NEtMe) → Ta(NEtMe)⁺ (rearranged) + NtBu + 2 e⁻ (X = NEtMe, ethylmethylamido)", "note": "Ta(NEtMe)⁺ has 1 new Ta–C contact at a bonding distance (2.58 Å) and 1 new Ta–H contact at a bonding distance (2.28 Å). So this value isn't comparable with an intact ion's. The doublet of Ta(NEtMe)⁺ lies too close to its quartet to be sure of its spin.", "ωB97M-V": 12.36, "PBE0-D3(BJ)": 12.05, "r²SCAN-D4": 12.04, "B2GP-PLYP-D3(BJ)": 12.71}, {"member": "e⁻ + Ta(NtBu)(NEt2) → Ta(NEt2)⁺ (rearranged) + NtBu + 2 e⁻ (X = NEt2, diethylamido)", "note": "Ta(NEt2)⁺ has 1 new Ta–H contact at a bonding distance (2.31 Å). So this value isn't comparable with an intact ion's. The doublet of Ta(NEt2)⁺ lies too close to its quartet to be sure of its spin.", "ωB97M-V": 12.27, "PBE0-D3(BJ)": 11.96, "r²SCAN-D4": 11.94, "B2GP-PLYP-D3(BJ)": 12.61}, {"member": "e⁻ + Ta(NtBu)(OH) → Ta(OH)⁺ + NtBu + 2 e⁻ (X = OH, hydroxo)", "note": "CCSD(T) is unsure, since its triples move it by 0.63 eV for this value. In ωB97M-V, Ta(NtBu)(OH) is a mixture of spins (⟨S²⟩ is 0.19, against 0.00 for a pure singlet), and no energy is corrected for that. Its own record has more doubts.", "ωB97M-V": 12.91, "PBE0-D3(BJ)": 12.74, "r²SCAN-D4": 12.77, "B2GP-PLYP-D3(BJ)": 13.2, "CCSD(T)": 13.2}], "agreement": {"margin": 0.05, "all methods": {"on_each_member's_sign": {"agree": 9, "disagree": 0}, "on_each_pair's_order": {"agree": 33, "disagree": 0, "too_close_to_tell": 3}}, "PBE0-D3(BJ) against ωB97M-V": {"on_each_member's_sign": {"agree": 9, "disagree": 0}, "on_each_pair's_order": {"agree": 34, "disagree": 0, "too_close_to_tell": 2}, "mean_difference": -0.179, "mean_absolute_difference_as_percent_of_the_mean_size": 1.4, "mean_absolute_difference_in_changes_between_members_as_percent_of_their_mean_size": 22.2}, "r²SCAN-D4 against ωB97M-V": {"on_each_member's_sign": {"agree": 9, "disagree": 0}, "on_each_pair's_order": {"agree": 33, "disagree": 0, "too_close_to_tell": 3}, "mean_difference": -0.167, "mean_absolute_difference_as_percent_of_the_mean_size": 1.5, "mean_absolute_difference_in_changes_between_members_as_percent_of_their_mean_size": 28.6}, "B2GP-PLYP-D3(BJ) against ωB97M-V": {"on_each_member's_sign": {"agree": 9, "disagree": 0}, "on_each_pair's_order": {"agree": 35, "disagree": 0, "too_close_to_tell": 1}, "mean_difference": 0.337, "mean_absolute_difference_as_percent_of_the_mean_size": 2.6, "mean_absolute_difference_in_changes_between_members_as_percent_of_their_mean_size": 6.6}, "CCSD(T) against ωB97M-V": {"on_each_member's_sign": {"agree": 6, "disagree": 0}, "on_each_pair's_order": {"agree": 14, "disagree": 0, "too_close_to_tell": 1}, "mean_difference": 0.277, "mean_absolute_difference_as_percent_of_the_mean_size": 2.1, "mean_absolute_difference_in_changes_between_members_as_percent_of_their_mean_size": 19.0}}}, {"quantity": "the threshold at 0 K of dissociative attachment, with the electron on what remains, in eV", "methods_and_checks": ["A threshold is the least energy that an electron has to bring for the parts at rest, with no barrier or resonance calculated, and a negative one means that the step gives out energy. Single points in PySCF, in a triple-zeta basis with diffuse functions (quadruple zeta for CCSD(T)), on ωB97X-D3(BJ) structures, with a shared spin–orbit shift and, unless the value is vertical, zero-point energy. A member may never have been made. Each ion has the lowest form that any start reached. Other isomers weren't searched for, and may lie lower. Thresholds of attachment aren't checked against measurements."], "members": [{"member": "e⁻ + Ta(NtBu)H → TaH⁻ + NtBu (X = H)", "note": "The methods disagree on the spin of Ta(NtBu)H: the triplet is lower in PBE0-D3(BJ), by up to 0.04 eV. The relaxed Ta(NtBu)H is taken as the singlet in every method. In ωB97M-V, Ta(NtBu)H is a mixture of spins (⟨S²⟩ is 0.61, against 0.00 for a pure singlet), and no energy is corrected for that. Its own record has more doubts.", "ωB97M-V": 5.18, "PBE0-D3(BJ)": 5.26, "r²SCAN-D4": 5.33, "B2GP-PLYP-D3(BJ)": 5.73, "CCSD(T)": 5.4}, {"member": "e⁻ + Ta(NtBu)F → TaF⁻ + NtBu (X = F)", "note": "In ωB97M-V, Ta(NtBu)F is a mixture of spins (⟨S²⟩ is 0.31, against 0.00 for a pure singlet), and no energy is corrected for that.", "ωB97M-V": 5.2, "PBE0-D3(BJ)": 5.23, "r²SCAN-D4": 5.3, "B2GP-PLYP-D3(BJ)": 5.69, "CCSD(T)": 5.44}, {"member": "e⁻ + Ta(NtBu)Cl → TaCl⁻ + NtBu (X = Cl)", "note": "The spin–orbit shift, which is only rough for a transition metal's ions, is 0.32 eV for this value. In ωB97M-V, Ta(NtBu)Cl is a mixture of spins (⟨S²⟩ is 0.54, against 0.00 for a pure singlet), and no energy is corrected for that.", "ωB97M-V": 4.63, "PBE0-D3(BJ)": 4.74, "r²SCAN-D4": 4.84, "B2GP-PLYP-D3(BJ)": 5.14, "CCSD(T)": 4.9}, {"member": "e⁻ + Ta(NtBu)Br → TaBr⁻ + NtBu (X = Br)", "note": "The triplet of Ta(NtBu)Br lies too close to its singlet to be sure of its spin. In ωB97M-V, Ta(NtBu)Br is a mixture of spins (⟨S²⟩ is 0.59, against 0.00 for a pure singlet), and no energy is corrected for that.", "ωB97M-V": 4.54, "PBE0-D3(BJ)": 4.67, "r²SCAN-D4": 4.77, "B2GP-PLYP-D3(BJ)": 5.06, "CCSD(T)": 4.81}, {"member": "e⁻ + Ta(NtBu)(NH2) → Ta(NH2)⁻ + NtBu (X = NH2, amido)", "note": "In the reference determinant of CCSD(T), Ta(NtBu)(NH2) is a mixture of spins (⟨S²⟩ is 0.45, against 0.00 for a pure singlet), which makes CCSD(T) and B2GP-PLYP-D3(BJ) less sure.", "ωB97M-V": 5.56, "PBE0-D3(BJ)": 5.51, "r²SCAN-D4": 5.54, "B2GP-PLYP-D3(BJ)": 6.03, "CCSD(T)": 5.82}, {"member": "e⁻ + Ta(NtBu)(NMe2) → Ta(NMe2)⁻ + NtBu (X = NMe2, dimethylamido)", "ωB97M-V": 5.61, "PBE0-D3(BJ)": 5.53, "r²SCAN-D4": 5.56, "B2GP-PLYP-D3(BJ)": 6.2}, {"member": "e⁻ + Ta(NtBu)(NEtMe) → Ta(NEtMe)⁻ + NtBu (X = NEtMe, ethylmethylamido)", "ωB97M-V": 5.63, "PBE0-D3(BJ)": 5.55, "r²SCAN-D4": 5.57, "B2GP-PLYP-D3(BJ)": 6.22}, {"member": "e⁻ + Ta(NtBu)(NEt2) → Ta(NEt2)⁻ + NtBu (X = NEt2, diethylamido)", "ωB97M-V": 5.64, "PBE0-D3(BJ)": 5.57, "r²SCAN-D4": 5.58, "B2GP-PLYP-D3(BJ)": 6.24}, {"member": "e⁻ + Ta(NtBu)(OH) → Ta(OH)⁻ + NtBu (X = OH, hydroxo)", "note": "In ωB97M-V, Ta(NtBu)(OH) is a mixture of spins (⟨S²⟩ is 0.19, against 0.00 for a pure singlet), and no energy is corrected for that.", "ωB97M-V": 5.52, "PBE0-D3(BJ)": 5.49, "r²SCAN-D4": 5.53, "B2GP-PLYP-D3(BJ)": 5.98, "CCSD(T)": 5.76}], "agreement": {"margin": 0.05, "all methods": {"on_each_member's_sign": {"agree": 9, "disagree": 0}, "on_each_pair's_order": {"agree": 25, "disagree": 0, "too_close_to_tell": 11}}, "PBE0-D3(BJ) against ωB97M-V": {"on_each_member's_sign": {"agree": 9, "disagree": 0}, "on_each_pair's_order": {"agree": 28, "disagree": 0, "too_close_to_tell": 8}, "mean_difference": 0.00444, "mean_absolute_difference_as_percent_of_the_mean_size": 1.4, "mean_absolute_difference_in_changes_between_members_as_percent_of_their_mean_size": 20.8}, "r²SCAN-D4 against ωB97M-V": {"on_each_member's_sign": {"agree": 9, "disagree": 0}, "on_each_pair's_order": {"agree": 25, "disagree": 0, "too_close_to_tell": 11}, "mean_difference": 0.0567, "mean_absolute_difference_as_percent_of_the_mean_size": 1.9, "mean_absolute_difference_in_changes_between_members_as_percent_of_their_mean_size": 28.9}, "B2GP-PLYP-D3(BJ) against ωB97M-V": {"on_each_member's_sign": {"agree": 9, "disagree": 0}, "on_each_pair's_order": {"agree": 30, "disagree": 0, "too_close_to_tell": 6}, "mean_difference": 0.531, "mean_absolute_difference_as_percent_of_the_mean_size": 10.1, "mean_absolute_difference_in_changes_between_members_as_percent_of_their_mean_size": 13.5}, "CCSD(T) against ωB97M-V": {"on_each_member's_sign": {"agree": 6, "disagree": 0}, "on_each_pair's_order": {"agree": 13, "disagree": 0, "too_close_to_tell": 2}, "mean_difference": 0.25, "mean_absolute_difference_as_percent_of_the_mean_size": 4.9, "mean_absolute_difference_in_changes_between_members_as_percent_of_their_mean_size": 4.6}}}]}